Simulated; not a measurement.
{"formula": "Ba3MgTa2O9", "space_group": "P-3m1", "property": "point defect", "of": {"defect": "O vacancy", "site": ["O", "6i", 0.1719, 0.8281, 0.6752]}, "method": {"name": "HSE06 supercell at one k-point, with the atoms held where r²SCAN left them after a search in PBEsol, and corrected for its size", "program": "VASP 6.6.1, with our DFT code for the band gap and the permittivities, and pydefect 0.10.1 for the correction", "known_error": "Seven anion vacancies' levels were 0.5 eV from measured ones on average."}, "notes": ["In such a compound of Ta, HSE06's gap may be too wide as well as too narrow, and the levels' depths err with it.", "The remaining notes are on the crystal's structure and ground state.", "In a wide-gap oxide of Ti, V, Nb, Ta, Mo or W, the gap in r²SCAN is typically 0 to 15% below the measured edge of absorption, by our tests."], "caution": "Some of these results are doubtful; see the notes after them.", "structure": {"cell": {"a": 5.781, "c": 7.103}, "sites": [["Ba", "1a", 0, 0, 0], ["Ba", "2d", "1/3", "2/3", 0.3363], ["Mg", "1b", 0, 0, 0.5], ["Ta", "2d", "1/3", "2/3", 0.823], ["O", "3e", 0.5, 0, 0], ["O", "6i", 0.1719, 0.8281, 0.6752]], "relaxed_in": "r²SCAN", "starting_structure": "a measured one from the Crystallography Open Database"}, "values": {"host_band_gap_eV": 4.86, "stable_charges": [2, 1, 0], "further_charges_may_be_stable": true, "transition_levels": [{"charges": "+2/+1", "above_valence_band_eV": 3.44, "below_conduction_band_eV": 1.42}, {"charges": "+1/0", "above_valence_band_eV": 4.18, "below_conduction_band_eV": 0.68}]}, "ground_state": {"method": "r²SCAN", "program": "our DFT code", "energy_above_hull_meV_per_atom": 0, "magnetic_order": "none"}, "notes_on_the_results": {"notes": ["Charges from +2 to 0 were calculated, in a supercell of 90 atoms whose images lie 10.0 Å apart. There, at one mean-value k-point, away from Γ, VASP relaxed seven defect structures with PBEsol, and then, with r²SCAN, the best at each charge that the defect held. A relaxation stops, often at its first step in the second functional, once it is predicted to gain under 4 meV more in the first or 8 meV in the second, and that gain is counted. One that runs out of steps may have up to 50 meV left. The size correction (after Kumagai and Oba) uses a static permittivity of 23 to 30 by axis. Of two sites it is on the one that is lowest at a charge of +2, by 0.49 eV in PBEsol. Its other charges were started only there, and on another site its levels may differ.", "VASP then ran HSE06 on three of the defect's structures and on the perfect cell, with the atoms held. Those are the states that were stable in r²SCAN or might become so, and the hybrid hasn't tested any other charge. The valence-band top is the perfect cell's highest level, moved by r²SCAN's step from its k-point to the true top, and the gap of 4.9 eV is HSE06's by our DFT code. These values leave out spin–orbit coupling, which narrows the ground state's gap by 0.09 eV.", "As the Fermi level rises through the gap, the defect's charge goes from +2 to +1, then 0. (+2/+1) lies 3.44 eV above the valence-band top and 1.42 eV below the conduction-band bottom. (+1/0) lies 4.18 eV above the valence-band top and 0.68 eV below the conduction-band bottom. No negative state was found to be stable in the gap.", "Counting from the valence-band top, the study from r²SCAN's energies, in the same gap, has (+2/+1) at 3.41 eV; (+1/0) at 4.21 eV.", "At a charge of +2, its nearest Ta (at first 1.93 Å away) moves about 0.25 Å outwards, and its nearest Mg (at first 2.12 Å away) moves about 0.2 Å outwards. At a charge of +1, with one unpaired electron and 44% of the atoms' spin on one Ta, its nearest Ta (at first 1.93 Å away) moves about 0.15 Å outwards, and its nearest Mg (at first 2.12 Å away) moves about 0.15 Å outwards. At a charge of 0, its nearest Ta (at first 1.93 Å away) moves about 0.05 Å outwards, and its nearest Mg (at first 2.12 Å away) moves about 0.05 Å outwards.", "No run was made at a negative charge, since the search stops where PBEsol shows no level of the defect's own for more electrons, so such a state isn't ruled out."]}, "run_times": {"this_property": ["Our DFT code, r²SCAN single point (15 atoms, 4×4×4 k-mesh): 9 s on 4 vCPUs (AMD EPYC).", "Our DFT code, HSE06 single point with band energies (15 atoms, 36 k-points, bands at 1 k-point): 26 s on 16 vCPUs (AMD EPYC).", "Our DFT code, r²SCAN single point with band energies (15 atoms, 100 k-points, bands at 4 k-points): 12 s on 4 vCPUs (AMD EPYC).", "Our DFT code, r²SCAN DFPT Γ-point phonons, permittivity and Born charges with their ground state (15 atoms, 4×4×4 k-mesh, further k-points of its own for the field's response): 30 s on 16 vCPUs (AMD EPYC).", "pydefect, finite-size charge corrections, 8 runs: 2 to 3 s each on 4 vCPUs, summing to 20 s.", "Its runs, timed or not, include those on the perfect crystal, and the semilocal search for the defect's structures."]}}